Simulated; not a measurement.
{"formula": "Na3NdSc2Te6", "space_group": "C2/m", "property": "self-trapping of a carrier as a small polaron", "of": {"carrier": "hole"}, "method": {"name": "r²SCAN+rVV10 supercell at one k-point, searched from several distortions in PBEsol, with the carrier's self-interaction avoided by taking its energy from an orbital of the distorted, neutral cell and its forces from a run with a twentieth of it", "program": "VASP 6.6.1, with our DFT code for the permittivities", "known_error": "In 34 cases in oxides and halides, of which only three were free holes, it agreed with measurement on whether a carrier traps itself."}, "notes": ["Only a few of the crystal's bonds and sites were distorted, so a trap elsewhere isn't ruled out.", "The values leave out spin–orbit coupling.", "The remaining notes are on the crystal's structure and ground state.", "Nd is calculated as trivalent, with its 4f electrons held in the core, so their moment and levels are left out. Its PAW file is pslibrary's, regenerated with an added f projector that was set by agreement with VASP.", "Without spin–orbit coupling, a narrow gap in r²SCAN+rVV10 of a compound of Sb, Te, Hg or Tl can be too wide as well as too narrow.", "With spin–orbit coupling a gap in r²SCAN+rVV10 is usually too narrow, so it needn't be nearer the real one than the gap without.", "The ground state's values with spin–orbit coupling are our DFT code's without it, plus the changes that VASP finds in r²SCAN, since our DFT code can't add it with our PAW files that hold 4f electrons in the core."], "caution": "The crystal's structure or ground state is in some doubt; see the notes after the results.", "structure": {"cell": {"a": 7.481, "b": 12.965, "c": 7.824, "beta": 108.7}, "sites": [["Na", "2a", 0, 0, 0], ["Na", "4g", 0, 0.3402, 0], ["Nd", "2d", 0, 0.5, 0.5], ["Sc", "4h", 0, 0.1679, 0.5], ["Te", "4i", 0.2237, 0, 0.7283], ["Te", "8j", 0.2468, 0.1761, 0.2702]], "relaxed_in": "r²SCAN+rVV10", "starting_structure": "a calculated one from the Alexandria database"}, "values": {"trapping_energy_eV": 0.0}, "ground_state": {"method": "r²SCAN+rVV10", "program": "our DFT code", "energy_above_hull_meV_per_atom": 12, "magnetic_order_without_4f_moments": "none"}, "notes_on_the_results": {"notes": ["The supercell has 48 atoms, and its images lie 11.7 Å apart. In that cell, at one mean-value k-point, away from Γ, VASP relaxed four starting distortions with PBEsol, in which none bound the hole, and then the likeliest of them with r²SCAN+rVV10. In r²SCAN+rVV10, at that k-point, the undistorted cell's highest filled orbital is 90% on Te and 7% on Sc, counting only what lies within spheres about the atoms.", "No self-trapped hole was found. From the likeliest starting structure it spread too far to count as localised in both functionals, even when the forces that it exerts on the atoms were artificially increased. So the trapping energy is given as 0. A large polaron, wider than the cell, isn't ruled out.", "A starting distortion around a single atom was calculated for Te, and for no other element. The 4f shell of Nd is frozen, so the hole can't go into it here. If it does in the real crystal, it is trapped more deeply.", "The remaining notes are on the crystal's structure and ground state.", "The ground state's band edges weren't searched for again with spin–orbit coupling, so its gap with that may be too wide."]}, "run_times": {"this_property": ["Our DFT code, r²SCAN single point, 2 runs (12 atoms): 13 s (3×3×3 k-mesh) and 31 s (108 k-points) on 4 vCPUs (Intel Xeon).", "Our DFT code, r²SCAN single point with band energies (12 atoms, 3×3×3 k-mesh, bands at 69 k-points): 12 s on 16 vCPUs (Intel Xeon).", "Our DFT code, r²SCAN single point with band energies, 2 runs (12 atoms, 3×3×3 k-mesh): 18 s (bands at 15 k-points) and 25 s (bands at 32 k-points) on 4 vCPUs (Intel Xeon).", "Our DFT code, r²SCAN DFPT Γ-point phonons, permittivity and Born charges with their ground state (12 atoms, 45 k-points, 96-point k-mesh for the field's response in a reduced basis): 13 min on 16 vCPUs (AMD EPYC).", "Our DFT code, r²SCAN DFPT permittivity and Born charges with their ground state (12 atoms, 180 k-points, 640-point k-mesh for the field's response in a reduced basis): 23 min on 16 vCPUs (Intel Xeon)."]}}